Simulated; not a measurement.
{"formula": "Cd3BeSe4", "space_group": "P-43m", "property": "Seebeck coefficient against doping and temperature", "of": {"carriers": "holes"}, "method": {"name": "Boltzmann equation at a constant relaxation time, on r²SCAN's bands with spin–orbit coupling and without rVV10", "program": "The DFT code and BoltzTraP2 26.3.1", "known_error": "In our only tests with gaps over 1 eV in r²SCAN, on three oxides and TiCoSb, whose gaps reach 2.2 eV, it fell short of all 14 measured coefficients, typically by a third."}, "notes": ["BoltzTraP2 interpolated the bands from 88 k-points that symmetry leaves distinct, and misses further points near the edges by about 1 meV.", "Each mass is that of one parabolic band with as many holes and the same conductivity or Seebeck coefficient.", "While one sign of carrier conducts, the coefficient depends on how the relaxation time changes with energy, and not on its length. The second set of values has scattering in proportion to the density of states, which in doped crystals missed measurements by more, nearly always falling short, and sometimes had the wrong sign.", "Doping only moves the Fermi level in the static crystal's bands, which is crude at 10²¹ per cm³. Phonon drag and polarons are left out, and whether the crystal can be so doped or so heated isn't calculated.", "The remaining notes are on the crystal's structure and ground state.", "The gap in r²SCAN+rVV10 is typically 20 to 30% too narrow, by our tests."], "caution": "Some of these results are doubtful; see the notes after them.", "values": {"net_doping_per_cm3": [1e+18, 1e+19, 1e+20, 1e+21], "seebeck_coefficient_microvolt_per_K": {"300 K": [594, 396, 206, 81], "600 K": [702, 504, 310, 148], "900 K": [765, 566, 370, 187]}, "seebeck_coefficient_with_scattering_by_density_of_states_microvolt_per_K": {"300 K": [545, 348, 161, 21], "600 K": [629, 431, 236, 72], "900 K": [679, 488, 293, 119]}, "conductivity_over_relaxation_time_1e18_per_ohm_m_s": {"300 K": [0.021, 0.21, 2.2, 22], "600 K": [0.021, 0.21, 2.1, 21], "900 K": [0.02, 0.2, 2.0, 19]}, "undoped_seebeck_coefficient_microvolt_per_K": {"900 K": -663}, "undoped_seebeck_coefficient_with_scattering_by_density_of_states_microvolt_per_K": {"900 K": -837}, "undoped_conductivity_over_relaxation_time_1e18_per_ohm_m_s": {"900 K": 0.0005}, "undoped_carriers_of_each_sign_per_cm3": {"900 K": 2700000000000000.0}, "fermi_level_below_the_valence_band_top_eV": {"300 K": [-0.11, -0.05, 0.02, 0.16], "600 K": [-0.28, -0.16, -0.04, 0.13], "900 K": [-0.48, -0.3, -0.12, 0.09]}, "conductivity_mass_in_electron_masses": {"300 K": [1.3, 1.3, 1.3, 1.3], "600 K": [1.3, 1.3, 1.3, 1.4], "900 K": [1.4, 1.4, 1.4, 1.5]}, "seebeck_mass_in_electron_masses": {"300 K": [2.2, 2.2, 2.2, 2.8], "600 K": [2.5, 2.5, 2.6, 3.0], "900 K": [2.7, 2.7, 2.7, 2.9]}, "highest_power_factor_over_relaxation_time_1e10_W_per_m_K2_s": {"300 K": 14, "600 K": 45, "900 K": 68}, "doping_at_that_power_factor_per_cm3": {"300 K": 1e+21, "600 K": 1e+21, "900 K": 1e+21}, "seebeck_coefficient_at_that_power_factor_microvolt_per_K": {"300 K": 81, "600 K": 148, "900 K": 187}, "with_a_coefficient_of_at_least_100_microvolt_per_K": {"highest_power_factor_over_relaxation_time_1e10_W_per_m_K2_s": {"300 K": 12}, "doping_at_that_power_factor_per_cm3": {"300 K": 5e+20}, "seebeck_coefficient_at_that_power_factor_microvolt_per_K": {"300 K": 102}}, "gap_of_these_bands_eV": 1.56}, "structure": {"cell": {"a": 5.855}, "sites": [["Cd", "3c", 0, 0.5, 0.5], ["Be", "1a", 0, 0, 0], ["Se", "4e", 0.2238, 0.2238, 0.2238]], "relaxed_in": "r²SCAN+rVV10", "starting_structure": "a calculated one from the Alexandria database"}, "ground_state": {"method": "r²SCAN+rVV10", "program": "dft", "energy_above_hull_meV_per_atom": 37, "magnetic_order": "none"}, "notes_on_the_results": {"notes": ["The bands have a gap of 1.56 eV, against a gap of 1.68 eV without spin–orbit coupling.", "Within 0.3 eV of their top, the valence bands have maxima at Γ (one valley, shared by 2 bands) and at M (3 valleys, 0.18 eV lower). Valleys with a barrier of under 15 meV between them count as one.", "The undoped values hang on the gap, and the coefficient above all on the assumption that electrons and holes have the same relaxation time. At 900 K they hold only for a perfect crystal, since a real one's defects can outnumber so few carriers. At 900 K the coefficient can be tens of μV/K off, since the sums count no state over 18 kT from the Fermi level. At 300 and 600 K the gap is too wide for the sums to give them.", "The highest power factor is sought among the dopings of 10¹⁷ to 10²¹ per cm³ that give the coefficient the carriers' own sign, and leave the Fermi level within 0.5 eV of the gap. At 300, 600 and 900 K it is still rising at one of those limits. At 300 K its coefficient is under 100 μV/K in size, so the carriers' own conduction of heat would leave a poor thermoelectric."]}, "run_times": {"this_property": ["r²SCAN single point, 2 runs (8 atoms): 6 s (54 k-points) and 11 s (256 k-points) on 4 vCPUs (AMD EPYC).", "r²SCAN single point with band energies, 2 runs (8 atoms, 54 k-points): 7 s (bands at 6 k-points) and 8 s (bands at 19 k-points) on 4 vCPUs (AMD EPYC).", "r²SCAN+SOC single point with band energies, 3 runs (8 atoms, 54 k-points): from 10 s (bands at 19 k-points) to 21 s (bands at 69 k-points) on 16 vCPUs (AMD EPYC), summing to 43 s.", "r²SCAN+SOC single point with band energies (8 atoms, 54 k-points, bands at 2 k-points): 16 s on 4 vCPUs (AMD EPYC).", "BoltzTraP2, band interpolation and Boltzmann transport (8 atoms, 12 bands, 88 irreducible k-points): 8 s on 4 vCPUs (AMD EPYC).", "BoltzTraP2, band interpolation and search for valleys (8 atoms, 12 bands, 88 irreducible k-points): 6 s on 4 vCPUs (AMD EPYC).", "Together these used 16 vCPU-minutes."]}}